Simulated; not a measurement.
{"formula": "SrGa2S4", "space_group": "Fddd", "property": "the gap in a hybrid that is tuned to an exact condition in this crystal", "method": {"name": "an optimally tuned hybrid, starting from the crystal as relaxed in r²SCAN", "program": "Our DFT code; Quantum ESPRESSO 7.5 and the patched development version 8.0dev_s227 for the tuning; Wannier90 4.0.3", "run_in": "an optimally tuned hybrid with spin–orbit coupling", "in_general": "It is a PBE-based variant of Wing et al.'s hybrid (arXiv:2012.03278). Exact exchange has a share 1/ε∞ at long range. At short range it is tuned until removing an electron from a valence Wannier function costs its level's depth. Elements beyond Ni bring spin–orbit coupling. On 16 simple solids' measured cells, ours missed measured gaps by 0.13 eV on average, 0.4 at worst, allowing for omitted zero-point motion. Quantum ESPRESSO gives the energies, Wannier90 the function, pydefect the images' term and our DFT code the bands. Our own scripts find the share and the function's level and spread, and take spin–orbit coupling and off-mesh edges from a simpler hybrid.", "caveats": ["With r²SCAN's permittivity in place of a hybrid's, this version's gaps lay 0.1 eV under the published method's on average in 16 solids, and 0.3 eV under at most."]}, "notes": ["The crystal as relaxed in r²SCAN was calculated, with no atom moved, in a hybrid based on PBE whose share of exact exchange changes smoothly with the distance between electrons, from one value to another, and is half-way at 1.3 Å. That distance, set by a range parameter of 0.2 per bohr, is held fixed. Quantum ESPRESSO and Wannier90 tuned the share, and our DFT code gave the bands.", "The share at short range was tuned on a Wannier function of the topmost isolated valence bands (12 per formula unit), the one whose mean level was highest in a first trial. Its centre is at S, and its spread is 2.10 Å²."], "values": {"band_gap_by_the_optimally_tuned_hybrid_in_eV": 4.71, "excess_of_the_least_direct_gap_over_the_band_gap_by_the_optimally_tuned_hybrid_in_eV": 0.01, "tuned_share_of_exact_exchange_at_short_range_in_%": 31.8, "spread_of_the_Wannier_function_that_it's_tuned_on_in_Å²": 2.1}, "structure": {"origin_choice": 2, "cell": {"a": 12.257, "b": 20.592, "c": 21.041}, "sites": [["Sr", "8a", 0.125, 0.125, 0.125], ["Sr", "8b", 0.125, 0.125, 0.625], ["Sr", "16g", 0.125, 0.125, 0.3733], ["Ga", "32h", 0.0858, 0.3037, 0.2498], ["Ga", "32h", 0.1235, 0.2627, 0.7505], ["S", "32h", 0.0011, 0, 0.9182], ["S", "32h", 0.0012, 0.2503, 0.6685], ["S", "32h", 0.0062, 0.3451, 0.499], ["S", "32h", 0.0149, 0.0773, 0.751]], "relaxed_in": "r²SCAN", "starting_structure": "a calculated one from the Materials Project"}, "notes_on_the_results": {"notes": ["At long range the share is 20.7%, the inverse of the electronic permittivity, which by perturbation theory in r²SCAN is 4.83, the mean of the principal values 4.33, 4.88 and 5.28.", "In exact theory, taking an electron out of the highest filled level costs just that level's depth. A solid's bands are too spread out to show whether a hybrid obeys this, so it is asked of the function. In a cell of 56 atoms, with 0.39 eV added for the hole's periodic images, taking the electron out cost 0.08 eV more than the depth at a share of 28%, and within 0.01 eV of the depth at a share of 32%. A straight line through those gives the tuned share, 31.8%. An error of a tenth in the images' term would move that by 1.8 points.", "Band gap in the tuned hybrid, with spin–orbit coupling: 4.71 eV, indirect, from a point near k = (0, 0.67, 0) to a point near k = (0, 0.33, 0). At their nearest, the two edges' k-points lie 0.10 Å⁻¹ apart. The least direct gap is 4.72 eV, at a point near k = (0, 0.33, 0). Without the coupling the band gap is the same. Here k is in the reciprocal axes of the conventional cell."]}, "run_times": {"this_calculation": ["Our DFT code, r²SCAN DFPT permittivity and Born charges with their ground state (56 atoms, 2×2×2 k-mesh, 2×2×2 k-mesh for the density and further k-points of its own for the field's response): 3.0 min on 16 vCPUs (Intel Xeon).", "pydefect, image-charge correction: 2 s on 4 vCPUs (AMD EPYC).", "Our DFT code, PBE-based global hybrid single point with band energies (56 atoms, 4 k-points, bands at 5 k-points): 8.5 min on 32 vCPUs (AMD EPYC).", "Our DFT code, range-separated hybrid single point (56 atoms, 4 k-points): 2.7 min on 32 vCPUs (Intel Xeon).", "Our DFT code, r²SCAN+SOC single point with band energies (56 atoms, 4 k-points, with a search for the band edges over many further k-points): 2.0 min on 16 vCPUs (Intel Xeon).", "Our DFT code, PBE-based global hybrid+SOC single point with band energies (56 atoms, 4 k-points, bands at 4 k-points): 70 min on 32 vCPUs (AMD EPYC)."]}}